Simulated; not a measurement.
{"formula": "Mn2Rh2O7", "space_group": "Fd-3m", "property": "magnetic ordering temperature, exchange couplings and magnons", "method": {"name": "r²SCAN linear response, with a classical Monte Carlo", "program": "The DFT code and UppASD 6.0.2"}, "notes": ["The spins are turned slightly, with all the electrons free to relax, and the energy is mapped on E = −Σ J e·e over pairs of unit vectors, so a positive J favours parallel spins.", "The response leaves out the U with which the crystal was relaxed.", "The Curie–Weiss temperature is much rougher than an ordering temperature, and can have the wrong sign where couplings compete.", "A coupling's neighbours are the number of such pairs that an atom of its first site has, on average.", "An element's sites are numbered as they come in the structure.", "The remaining notes are on the crystal's structure and ground state.", "r²SCAN+U can choose the wrong magnetic order, or give one to a crystal that really has none."], "caution": "Some of these results are doubtful; see the notes after them.", "structure": {"origin_choice": 2, "cell": {"a": 9.756}, "sites": [["Mn", "16c", 0, 0, 0], ["Rh", "16d", 0.5, 0.5, 0.5], ["O", "8a", 0.125, 0.125, 0.125], ["O", "48f", 0.4092, 0.125, 0.125]], "relaxed_in": "r²SCAN+U (U = 1.7 eV on Mn)", "starting_structure": "a calculated one from the Alexandria database"}, "values": {"curie_temperature_K": 516, "mean_field_temperature_K": 600, "curie_weiss_temperature_K": 600, "model_keeps_the_order": true, "magnon_bandwidth_meV": 125, "spin_wave_stiffness_meV_Å2": 517, "exchange_stiffness_pJ_per_m": 11, "mean_spins_with_what_they_induce_μB": {"Mn": 3.0}, "chief_couplings": [{"pair": "Mn–Mn", "distance_Å": 3.45, "neighbours": 6, "J_meV": 14.4}, {"pair": "Mn–Mn", "distance_Å": 5.97, "neighbours": 12, "J_meV": 2.7}, {"pair": "Mn–Mn", "distance_Å": 6.9, "neighbours": 6, "J_meV": 3.1}, {"pair": "Mn–Mn", "distance_Å": 6.9, "neighbours": 6, "J_meV": 0.0}, {"pair": "Mn–Mn", "distance_Å": 7.71, "neighbours": 12, "J_meV": 0.7}]}, "ground_state": {"method": "r²SCAN+U", "program": "dft", "energy_above_hull_meV_per_atom": 152, "magnetic_order": "ferrimagnetic"}, "notes_on_the_results": {"notes": ["An oxide or a halide without a gap is often a false metal, whose couplings can be far from the real crystal's.", "In this calculation it is a metal. The moments on Rh (0.69 μB) and O2 (0.14 μB) count as induced, and not as spins. Induced moments are by Hirshfeld's partitioning.", "All of one atom's couplings add up to: Mn +155 meV. The model fades them out between 12 and 24 Å, and each sum is of the faded ones, though the chief couplings are given whole.", "In the model this order is stable against every small turn, so no spiral, canting or other order lies lower.", "The magnons are from linear spin-wave theory without anisotropy. The higher magnons would be broadened by the electrons' spin flips.", "The response is on a k-mesh of 343 points, with a smearing of 0.1 eV.", "A metal's distant couplings converge slowly. In our test on 142 metals of up to 16 atoms, by the force theorem, a k-mesh 1.5 times as fine, with the couplings faded out by 36 Å, changed the mean-field temperature by a median 1%. It changed those stiffnesses and magnon speeds that we would give as values by a median 3%, and one in ten by over 14%, and it reversed the order's stability against small turns in 9 of the metals.", "The remaining notes are on the crystal's structure and ground state.", "The crystal comes out as a metal with its U, which suits insulators: a U favours moments, and an order of charges or orbitals that would open a gap can be missed.", "The ground state leaves out spin–orbit coupling, which is strong on Rh, and can change or remove the moments, and with them the order and any gap."]}, "run_times": {"this_property": ["r²SCAN single point (22 atoms, 4×4×4 k-mesh, spin-polarised, light settings): 25 s on 4 vCPUs (AMD EPYC).", "r²SCAN single point with exchange couplings (22 atoms, 7×7×7 k-mesh, spin-polarised): 3.3 min on 8 vCPUs (AMD EPYC).", "UppASD, classical Heisenberg Monte Carlo temperature scan with the model's ground state and spin waves (4 spins and 1,996 couplings per cell, supercells of some thousands of spins): 6.1 min on 2 vCPUs (AMD EPYC).", "Together these used 40 vCPU-minutes."]}}